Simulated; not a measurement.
{"formula": "RbHf2(PO4)3", "space_group": "R-3c", "property": "lattice thermal conductivity", "of": {"temperature_K": 600}, "method": {"name": "the phonons' Boltzmann equation with three-phonon, four-phonon and isotope scattering, and wave-like tunnelling between branches, on forces from r²SCAN", "program": "The DFT code, phono3py 4.13 and FourPhonon 1.3, with our own scripts for the force constants", "known_error": "In our tests near 300 K, some in PBEsol, crystals that were too anharmonic for this method or had imaginary modes came out at 0.3 to 4 times the measured value."}, "notes": ["The crystal is taken as perfectly ordered, and any mixing of its elements on one kind of site, as in a solid solution, would usually lower the conductivity, and greatly if their masses differ widely.", "Wavevectors q are in the reciprocal axes of the conventional cell.", "The values leave out spin–orbit coupling.", "The remaining notes are on the crystal's structure and ground state.", "The gap in r²SCAN is typically 20 to 30% too narrow, by our tests."], "caution": "Some of these results are doubtful; see the notes after them.", "structure": {"cell": {"a": 8.658, "c": 24.414}, "sites": [["Rb", "6b", 0, 0, 0], ["Hf", "12c", 0, 0, 0.1513], ["P", "18e", 0.2847, 0, 0.25], ["O", "36f", 0.0262, 0.2011, 0.9001], ["O", "36f", 0.0562, 0.2145, 0.2008]], "relaxed_in": "r²SCAN", "starting_structure": "a calculated one from the Materials Cloud three-dimensional crystals database, as copied in the data set Massive Atomic Diversity"}, "values": {"conductivity_W_per_m_K": null}, "ground_state": {"method": "r²SCAN", "program": "dft", "energy_above_hull_meV_per_atom": 0, "magnetic_order": "none"}, "notes_on_the_results": {"notes": ["The conductivity isn't settled, since the calculation gives its phonons a mean width of 9.6% of their frequencies, which is too wide for the method, whose limit is 8%. That width may be the method's error, since the crystal has stiff bonds, with phonons up to 1227 cm⁻¹, and where such bonds swing, as in a molecular ion, this method can overstate four-phonon scattering. Without four-phonon scattering, whose calculated rates are unsure once they are so high, the mean width would be 4.7%. The fitted force constants give no imaginary phonon.", "The solution itself came to 0.97 W/(m K), as a mean over directions. That and the figures below may be far off, and count as no values. In our tests, crystals that were too anharmonic mostly came out at 0.4 to 0.9 times their measured conductivities, but CuI at 4 times. The force constants were fitted to the forces in 40 randomly displaced supercells, with Born charges found by perturbation theory with r²SCAN.", "By direction, the solution came to 0.98 W/(m K) in the plane of a and b, and 0.94 along c.", "The heat capacity is 2.45 MJ/(m³ K). In displacements as large as classical thermal motion's, the cubic forces are 18% of the harmonic ones. The strongest bonds set that figure, which says little of a loosely held atom. Over all the modes, most of which carry little heat, the phonons' widths are on average 9.6% of their frequencies, and would be 4.7% without four-phonon scattering. Four-phonon collisions make 38% of the scattering of those that carry the heat.", "Half of the heat is carried by phonons below 61 cm⁻¹, and nine tenths below 281, in a spectrum that reaches 1227 and whose widest gap runs from 648 to 1015. Half is carried by free paths of over 1.5 nm, in modes that hold 0.93% of the heat capacity. Half is carried by phonons that are faster than 2.5 km/s, and half by those that live longer than 0.88 ps. These medians follow whichever modes still carry the heat, so more scattering can raise them.", "By frequency, in steps of 50 cm⁻¹ from zero, the shares of the heat are 42, 24, 11, 9, 3, 1, 3 and 3%, with 4% above 400. By branch, counted from the lowest at each wavevector, the first 6 carry 22, 19, 1, 0, 5 and 7%, and the other 102 together 45%.", "These are the 8 modes with the largest shares of the heat on this mesh of 225 wavevectors, each with its number of equivalent wavevectors, its frequency, speed and lifetime, and their joint share: branch 1 at q = (1/5, 0, 0), ×6, 26 cm⁻¹, 2.8 km/s, 12 ps, 10.8%; branch 2 at q = (1/5, 0, 0), ×6, 37 cm⁻¹, 3.9 km/s, 3.3 ps, 6.1%; branch 2 at q = (1/5, 0, 1/3), ×6, 33 cm⁻¹, 3.7 km/s, 3.9 ps, 5.4%; branch 1 at q = (0, 1/5, 1/3), ×6, 28 cm⁻¹, 2.5 km/s, 7.0 ps, 4.3%; branch 2 at q = (0, 1/5, 1/3), ×6, 30 cm⁻¹, 3.4 km/s, 3.1 ps, 3.6%; branch 2 at q = (0, 0, 1/3), ×2, 19 cm⁻¹, 4.0 km/s, 10 ps, 2.9%; branch 1 at q = (0, 0, 1/3), ×2, 19 cm⁻¹, 4.0 km/s, 10 ps, 2.9%; branch 1 at q = (1/5, 0, 1/3), ×6, 33 cm⁻¹, 2.1 km/s, 4.1 ps, 1.9%. The modes nearest Γ also stand for the longer waves that the mesh misses, so their shares, and those of the lowest frequencies, depend on the mesh. The four-phonon rates are sampled at random, so the lifetime and share of a mode that is scattered mostly that way can be far off.", "It would be 33% higher without four-phonon scattering, the same with one isotope of each element, and the same by relaxation times. Tunnelling between modes gives 62% of it, or 0.60 W/(m K), which is left out of the shares of the heat above. Our own correction for the longest sound waves, which phono3py's mesh samples poorly, gives 5% of the conductivity. In grains of 100 nm, whose walls scatter every phonon, it is 0.93 W/(m K), or 96% as much. That includes 0.60 W/(m K) of tunnelling, which was calculated again with the walls' scattering added to the modes' widths. Of the heat in those grains, tunnelling aside, half is carried below 67 cm⁻¹ and nine tenths below 314, and the lowest three branches carry 37%. With tunnelling, the conductivity within such a grain is 0.94 W/(m K) along a, 0.94 along b and 0.91 along c. Tunnelling isn't calculated again for the mean values without four-phonon scattering and with one isotope of each element, but is held at 0.60 W/(m K).", "By the fitted force constants, the lowest optical mode at Γ is 45 cm⁻¹, moving the atoms mostly perpendicular to c, with 94% of its kinetic energy on Rb; and the lowest mode of the waves that double the cell, at q = (0, 1/2, 1), is 35 cm⁻¹, moving the atoms mostly perpendicular to c, with 86% of its kinetic energy on Rb and 11% on O. Under 40 cm⁻¹ the fit can be off by tens of cm⁻¹, and can hide a weak instability. A mode can be low because its atoms are heavy, so these shares needn't show which atom is held most loosely.", "At 600 K its phonons are strongly damped. Heat then also shifts their frequencies, which is left out, and can change the value by a third or more. The widths and the four-phonon share may be too high, and the conductivity too low, since the crystal has stiff bonds, with phonons up to 1227 cm⁻¹, and where such bonds swing, as in a molecular ion, this method can overstate four-phonon scattering.", "A separate calculation of its harmonic spectrum, by frozen waves, found no imaginary mode at its own wavevectors."]}, "run_times": {"this_property": ["Drawing of randomly displaced supercells: 3 s on 4 vCPUs (Intel Xeon).", "r²SCAN single point, 44 runs: from 12 s (108 atoms, 2 k-points) to 48 s (180 atoms, 4 k-points) on 16 vCPUs, summing to 18 min.", "r²SCAN DFPT permittivity and Born charges with their ground state (36 atoms, 25 k-points, further k-points of its own for the field's response): 29 s on 16 vCPUs (AMD EPYC).", "phono3py and FourPhonon, phonon Boltzmann transport with three-phonon scattering and randomly sampled four-phonon processes, after a fit of force constants to given forces (36 atoms, 225 three-phonon q-points): 10 min on 16 vCPUs (AMD EPYC).", "Together these used 7.5 vCPU-hours."]}}